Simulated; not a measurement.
{"subject": "Segregation of Ru to the coincidence interface of Mo(110) with Ru(0001)", "series": ["Guests at the coincidence interface of Mo(110) with Ru(0001), in which the guest changes", "Ru at the interfaces of Mo (bcc), in which the other material or the faces that meet changes"], "method": "Plane-wave PAW r²SCAN in our DFT code, at a cutoff of 450 eV, with no spin–orbit coupling, zero-point energy or entropy. The periodic cell has 154 sites and one guest for every 1.05 nm² of the interface, 9.5 Å from its images. Its size is fixed, and its second interface, whose atoms are held, is 13.3 Å away across the Mo. The learned potential PET-MAD proposed forms at the interface from 33 starts. r²SCAN relaxed 10 of those forms, mostly the likeliest to be lowest. The perfect crystal, in a cell of 128 sites, was searched likewise. The starts had the guest both on sites and in holes, and an atom that it replaces goes to the perfect crystal. A guest beside a vacancy wasn't tried, and a large one may lie lower there. Nor was it tried on the sites of the Ru or inside that, where it may lie lower. Relaxations ran to 0.015 eV/Å, looser than the program's default, on 4 k-points with a Gaussian smearing of 0.25 eV. Each energy is a single point on 24 k-points, at a smearing of 0.15 eV, with a search for lower electronic states, extrapolated to no smearing. In those the program solves a few k-points and interpolates to the rest, which isn't its default, and the search's trials take a coarser mesh. The other cells' meshes are about as dense. The other methods are such single points on r²SCAN's lowest structures, scaled to their own volume of Mo: PBEsol (360 eV, lengths × 0.9932) and RPBE (360 eV, lengths × 1.008). Neighbours are an element's atoms up to 1.25 times as far as its nearest. A segregation energy is a form's energy less that of the guest's lowest form in the perfect crystal, so a negative one means that the interface binds it. Whether the guest would dissolve or precipitate isn't tested.", "known_errors": "In our tests on 6 cases at interfaces, twice the area moved the lowest segregation energy by 0.04 eV on average (8% of the mean size, and at most 0.11 eV), and the change in the work of separation by 0.07 eV on average (8% of the mean size, and at most 0.18 eV). Harder searches on other potentials found a form over 0.05 eV lower, in the bulk or at the interface, in none of 20 random cases, and on the faces in 4 of 20. None of those tests had a compound wire or SiO2. ", "lab_check": "Too few measurements could be compared to pass or fail our segregation energies at interfaces. Against the only one, a loosely measured enthalpy at Al's interface with Al₂O₃, r²SCAN bound the guest too weakly, by 57% of the measured size.", "clean_interface": {"method": "r²SCAN", "surface_cells_of_wire_and_partner": [15, 16], "angle_between_their_shortest_lattice_vectors_deg": 24.7, "wire_strain_percent": 0, "partner_principal_strains_percent": [3.0, 0.9], "wire_thickness_A": 13.3, "partner_thickness_A": 8.6, "wire_atoms_in_a_full_layer": 15, "wire_atoms_added_at_the_interface": 0, "wires_outer_layers": [{"atoms": 15, "spacing_from_the_partners_first_layer_A": 2.27}], "pairs_across_the_interface": {"Mo-Ru": {"shortest_A": 2.43, "within_3.6_A": {"pairs_per_nm2": 51.3, "mean_A": 2.94}}}, "work_of_separation_J_m2": 4.95, "work_of_parting_one_layer_within_the_wire_J_m2": 5.99, "found_by": "learned potentials' searches over translations and the number of the wire's atoms, with the lowest forms relaxed in r²SCAN. The orientation and termination were chosen, and the interface was kept sharp."}, "in_the_perfect_crystal": [{"form": "in place of Mo", "r²SCAN": {"site_without_the_guest": {"neighbours": "14 Mo at a mean 2.91 Å", "Voronoi_volume_A3": 15.6}, "guest_to_neighbours_A": {"Mo": [2.74, 2.74, 2.74, 2.74, 2.74, 2.74, 2.74, 2.74, 3.12, 3.12, 3.12, 3.12, 3.12, 3.12]}, "guest_Voronoi_volume_A3": 15.7, "largest_move_of_the_host_A": 0.03, "guest_Bader_charge_e": -0.86}}], "at_the_interface": [{"form": "in place of Mo, 1.1 Å from the plane", "such_places_per_nm2": 1.9, "r²SCAN": {"site_without_the_guest": {"neighbours": "1 Ru at a mean 2.43 Å and 10 Mo at a mean 2.90 Å", "Voronoi_volume_A3": 15.9}, "guest_to_neighbours_A": {"Ru": [2.5], "Mo": [2.6, 2.6, 2.66, 2.74, 2.76, 2.84, 2.99, 3.04, 3.05, 3.13]}, "guest_Voronoi_volume_A3": 15.6, "largest_move_of_the_host_A": 0.1, "guest_Bader_charge_e": -0.68, "segregation_energy_eV": -0.4}}, {"form": "in place of Mo, 1.1 Å from the plane (the tightest site)", "such_places_per_nm2": 1.9, "r²SCAN": {"site_without_the_guest": {"neighbours": "3 Ru at a mean 2.77 Å and 10 Mo at a mean 2.89 Å", "Voronoi_volume_A3": 15.3}, "guest_to_neighbours_A": {"Ru": [2.64, 2.79, 2.91], "Mo": [2.65, 2.65, 2.66, 2.7, 2.72, 2.73, 3.05, 3.11, 3.12, 3.25]}, "guest_Voronoi_volume_A3": 15.1, "largest_move_of_the_host_A": 0.08, "guest_Bader_charge_e": -0.67, "segregation_energy_eV": -0.38}}, {"form": "in place of Mo, 1.1 Å from the plane (the roomiest site)", "such_places_per_nm2": 0.95, "r²SCAN": {"site_without_the_guest": {"neighbours": "1 Ru at a mean 2.43 Å and 10 Mo at a mean 2.90 Å", "Voronoi_volume_A3": 15.9}, "guest_to_neighbours_A": {"Ru": [2.49], "Mo": [2.59, 2.63, 2.7, 2.7, 2.82, 2.83, 2.97, 3.02, 3.02, 3.23]}, "guest_Voronoi_volume_A3": 15.6, "largest_move_of_the_host_A": 0.09, "guest_Bader_charge_e": -0.68, "segregation_energy_eV": -0.34}}, {"form": "in place of Mo, 1.2 Å from the plane", "such_places_per_nm2": 0.95, "r²SCAN": {"site_without_the_guest": {"neighbours": "3 Ru at a mean 2.78 Å and 10 Mo at a mean 2.89 Å", "Voronoi_volume_A3": 15.6}, "guest_to_neighbours_A": {"Ru": [2.62, 2.87, 2.87], "Mo": [2.63, 2.73, 2.76, 2.76, 2.77, 2.78, 2.87, 3.07, 3.07, 3.27]}, "guest_Voronoi_volume_A3": 15.4, "largest_move_of_the_host_A": 0.06, "guest_Bader_charge_e": -0.65, "segregation_energy_eV": -0.31}}, {"form": "in place of Mo, 1.1 Å from the plane", "such_places_per_nm2": 1.9, "r²SCAN": {"site_without_the_guest": {"neighbours": "3 Ru at a mean 2.82 Å and 10 Mo at a mean 2.90 Å", "Voronoi_volume_A3": 15.6}, "guest_to_neighbours_A": {"Ru": [2.57, 2.93, 3.09], "Mo": [2.65, 2.65, 2.67, 2.7, 2.7, 2.8, 3.03, 3.15, 3.15, 3.19]}, "guest_Voronoi_volume_A3": 15.4, "largest_move_of_the_host_A": 0.05, "guest_Bader_charge_e": -0.65, "segregation_energy_eV": -0.29}}, {"form": "in place of Mo, 1.1 Å from the plane", "such_places_per_nm2": 1.9, "r²SCAN": {"site_without_the_guest": {"neighbours": "3 Ru at a mean 2.77 Å and 10 Mo at a mean 2.90 Å", "Voronoi_volume_A3": 15.5}, "guest_to_neighbours_A": {"Ru": [2.65, 2.74, 2.91], "Mo": [2.65, 2.7, 2.73, 2.74, 2.76, 2.77, 2.88, 3.08, 3.11]}, "guest_Voronoi_volume_A3": 15.3, "largest_move_of_the_host_A": 0.07, "guest_Bader_charge_e": -0.64, "segregation_energy_eV": -0.29}}], "lowest_form": {"segregation_energy_eV": {"r²SCAN": -0.4, "PBEsol": -0.4, "RPBE": -0.4}, "agreement": "The methods agree on the sign. In r²SCAN, PBEsol and RPBE the interface binds the guest. They span 0.00 eV, or 0% of the largest.", "second_code": "On the same structures and the relaxations' k-points, VASP's r²SCAN differs from our DFT code's by +0.000 eV, or 0.0% of the value."}, "cohesion": {"method": "The cell is parted between its two materials by 13 Å of vacuum, with a dipole correction, and relaxed. The change in the work of separation is the guest's energy on the faces less that in its lowest form at the interface (Rice and Wang's measure), so a positive one strengthens it and a negative one embrittles it. This is ideal brittle parting, with no plasticity, and it matters only as far as the guest gathers there. r²SCAN relaxed 3 of the potential's forms on the faces. The two materials stay joined at the cell's second interface.", "lab_check": "This sort missed its lab check, of the sign of a guest's effect on adhesion. With the guest in the lowest form that counted on either face, r²SCAN (in some cases r²SCAN+rVV10) had the right sign in 12 of 13 cases where it lowers a measured adhesion, and in 6 of 11 where it raises one (3 of 11 before we found values on oxides' faces unsound, and stopped counting them). With the guest kept on the wire's face those were 9 of 13 and 9 of 11. Most of the measurements are loose, and a bare face can be far more reactive than a real one.", "with_the_guest_on_the_face_of_the_wire": {"form": "in place of Mo, in the outermost plane of the face of Mo", "r²SCAN": {"site_without_the_guest": {"neighbours": "10 Mo at a mean 2.87 Å"}, "guest_to_neighbours_A": {"Mo": [2.59, 2.59, 2.74, 2.74, 2.75, 2.75, 3.0, 3.0, 3.14, 3.14]}, "largest_move_of_the_host_A": 0.03, "guest_Bader_charge_e": -0.82, "change_in_work_function_eV": -0.01, "segregation_energy_eV": -0.6}, "change_in_work_of_separation_eV_per_guest": {"r²SCAN": -0.2, "PBEsol": -0.14, "RPBE": -0.19}, "at_this_coverage": {"r²SCAN": {"J_m2": -0.03, "percent_of_the_clean_work": -0.6}}, "agreement": "The methods agree on the sign. In r²SCAN, PBEsol and RPBE it lowers the work of separation of the interface. They span 0.06 eV, or 30% of the largest."}, "with_the_guest_on_the_face_of_the_other_material": {"form": "added, 1.6 Å beyond the outermost plane of the face of Ru", "r²SCAN": {"guest_to_neighbours_A": {"Ru": [2.36, 2.36, 2.36]}, "largest_move_of_the_host_A": 0.22, "guest_Bader_charge_e": -0.06, "change_in_work_function_eV": -0.3, "segregation_energy_eV": 0.64}, "change_in_work_of_separation_eV_per_guest": {"r²SCAN": 1.04, "PBEsol": 1.24, "RPBE": 0.99}, "at_this_coverage": {"r²SCAN": {"J_m2": 0.16, "percent_of_the_clean_work": 3.2}}, "agreement": "The methods agree on the sign. In r²SCAN, PBEsol and RPBE it raises the work of this parting, which isn't the easiest. They span 0.25 eV, or 20% of the largest."}}, "structure": {"about": "The lowest form at the interface, relaxed in r²SCAN, in Å, from the guest outwards. The interface is normal to z.", "cell": [[-5.457, -7.718, 0.0], [11.824, -2.573, 0.0], [-0.055, -0.078, 21.991]], "atoms": "Ru 0.00 0.00 0.00; Ru 0.49 0.09 2.45; Mo -0.87 -1.31 -2.07; Mo 0.96 1.28 -2.05; Mo -2.65 0.00 0.19; Mo 1.02 -2.53 0.22; Mo -0.85 2.61 0.22; Mo 2.83 -0.03 0.22; Mo -1.77 1.28 -2.04; Mo 1.87 -1.28 -2.03; Mo -1.71 -2.52 0.20; Mo 1.86 2.51 0.17; Ru -2.12 -1.04 2.49; Ru -1.88 1.62 2.38; Ru 0.10 -2.70 2.49; Ru 0.63 2.82 2.48; Ru 2.60 -1.51 2.46; Ru 2.91 1.27 2.44; Mo 0.04 -0.01 -4.26; Mo -3.58 -1.30 -2.03; Mo 0.05 3.85 -2.04; Mo 0.05 -3.85 -2.03; Mo -3.56 2.52 0.19; Mo 3.69 1.28 -2.03; Mo 3.69 -2.59 0.22; Ru -1.14 0.24 4.56; Ru 1.06 -1.37 4.56; Ru 1.34 1.40 4.56; Ru -4.32 0.60 2.43; Mo -2.69 -0.01 -4.26; Mo -0.86 2.56 -4.26; Mo 0.96 -2.58 -4.26; Ru -2.41 -3.79 2.34; Mo 2.77 0.00 -4.26; Mo -4.49 1.28 -2.02; Mo -2.67 3.85 -2.03; Mo 2.78 -3.85 -2.03; Mo 2.79 3.85 -2.04; Mo 4.60 -1.28 -2.02; Mo -4.44 -2.68 0.18; Mo 4.54 2.58 0.19; Ru -1.67 4.33 2.50; Mo -1.78 -2.58 -4.28; Mo 1.86 2.57 -4.28; Mo -5.42 -0.03 0.21; Ru 2.49 -4.20 2.38; Ru -1.44 -2.51 4.61; Ru -0.96 2.94 4.62; Mo 5.58 0.08 0.19; Ru 5.07 -0.53 2.48; Ru -4.66 -2.05 2.51; Ru 3.54 -0.23 4.58; Ru -3.66 -0.84 4.58; Ru -4.21 3.37 2.48; Ru -3.45 1.90 4.58; Mo -3.59 2.56 -4.26; Mo 3.68 -2.57 -4.25; Ru 0.89 -4.09 4.56; Ru 3.39 -2.94 4.60; Ru 5.50 2.29 2.47; Ru 3.86 2.52 4.57; Mo -0.88 -1.30 -6.49; Ru 0.44 0.12 6.67; Mo 0.94 1.27 -6.50; Mo -4.51 -2.58 -4.26; Mo -6.31 -1.29 -2.02; Mo 4.59 2.56 -4.26; Mo -1.79 1.28 -6.49; Mo 6.42 1.29 -2.05; Mo 1.86 -1.29 -6.49; Mo -5.41 -0.01 -4.26; Mo 5.51 -0.01 -4.25; Ru -3.92 -3.58 4.57; Ru -2.06 -1.05 6.67; Ru -1.87 1.66 6.65; Ru 0.16 -2.68 6.67; Ru -3.24 4.61 4.57; Ru 0.63 2.83 6.67; Ru -6.85 -0.62 2.47; Ru 2.64 -1.53 6.66; Ru 2.96 1.23 6.63; Ru -5.94 0.69 4.58; Mo -3.61 -1.30 -6.50; Mo 0.03 3.85 -6.49; Mo 0.03 -3.87 -6.49; Mo 3.68 1.28 -6.49; Ru 6.06 0.84 4.56; Mo -7.21 -2.51 0.21; Mo 7.30 2.53 0.16; Ru -4.36 0.62 6.63; Ru -6.20 -2.04 4.59; Ru -2.34 -3.79 6.65; Mo -4.52 1.28 -6.49; Mo -2.69 3.85 -6.49; Mo 2.76 3.85 -6.49; Mo 2.77 -3.87 -6.48; Mo 4.59 -1.29 -6.49; Ru -1.66 4.39 6.68; Ru 2.48 -4.22 6.62; Ru -4.57 -2.13 6.67; Ru 5.15 -0.45 6.64; Ru -4.16 3.32 6.66; Mo 0.02 -0.01 -8.71; Mo -7.23 -2.57 -4.25; Ru -1.10 0.21 8.77; Mo 7.32 2.57 -4.26; Ru 5.44 2.32 6.66; Ru 0.98 -1.33 8.76; Ru 1.45 1.45 8.73; Mo -0.89 2.56 -8.71; Mo 0.94 -2.58 -8.71; Mo -2.71 -0.02 -8.72; Mo 2.76 0.00 -8.72; Mo -6.33 -1.29 -6.48; Mo 6.40 1.28 -6.49; Mo -1.80 -2.59 -8.72; Mo 1.84 2.55 -8.72; Ru -1.43 -2.52 8.85; Ru -0.96 2.94 8.85; Ru 3.60 -0.26 8.77; Ru -3.63 -0.74 8.73; Ru -6.86 -0.60 6.67; Ru -3.45 1.94 8.82; Ru 0.93 -4.10 8.75; Mo -3.61 2.56 -8.72; Mo 3.67 -2.57 -8.70; Ru 3.43 -2.89 8.89; Ru 3.92 2.52 8.82; Mo -4.52 -2.59 -8.70; Mo 4.57 2.56 -8.72; Ru -3.96 -3.56 8.77; Mo -5.43 -0.01 -8.72; Mo 5.49 0.00 -8.72; Ru -3.23 4.63 8.75; Ru -5.96 0.71 8.77; Ru 6.04 0.80 8.72; Ru -6.10 -2.12 8.76; Mo -0.87 -1.28 -10.92; Mo 0.84 1.22 -10.95; Mo 1.92 -1.30 -10.94; Mo -1.82 1.29 -10.96; Mo 0.03 3.87 -10.92; Mo -0.01 -3.86 -10.93; Mo 3.63 1.27 -10.97; Mo -7.25 -2.57 -8.71; Mo -3.65 -1.39 -10.95; Mo 7.31 2.57 -8.69; Mo -2.70 3.83 -10.93; Mo 4.59 -1.26 -10.94; Mo 2.72 -3.90 -10.94; Mo -4.53 1.25 -10.97; Mo 2.77 3.84 -10.96; Mo -6.38 -1.21 -10.94; Mo 6.45 1.37 -10.93"}, "run_times": ["relaxations with the learned potential PET-MAD, which propose the guest's sites, 3 runs (128 to 154 atoms): 114 to 214 s each on 16 vCPUs (AMD EPYC).", "r²SCAN relaxation in our DFT code, 16 runs (128 to 154 atoms): 177 to 2,781 s each on 8 vCPUs (AMD EPYC, Intel Xeon).", "r²SCAN single point, with a search for lower electronic states, in our DFT code, 2 runs (128 to 154 atoms): 340 to 1,393 s each on 16 vCPUs (AMD EPYC).", "r²SCAN single point, with a search for lower electronic states, in our DFT code, 2 runs (128 to 154 atoms): 47 to 91 s each on one H200.", "PBEsol stresses of the perfect crystal, for its lattice, in our DFT code (1 atoms): 5 s on 16 vCPUs (AMD EPYC).", "PBEsol single point, with a search for lower electronic states, in our DFT code, 2 runs (128 atoms): 25 to 27 s each on one H200.", "RPBE stresses of the perfect crystal, for its lattice, in our DFT code (1 atoms): 4 s on 16 vCPUs (AMD EPYC).", "RPBE single point, with a search for lower electronic states, in our DFT code, 2 runs (128 atoms): 15 to 18 s each on one H200.", "r²SCAN single point, with a search for lower electronic states, in our DFT code, 8 runs (154 to 155 atoms): 57 to 138 s each on one H100.", "PBEsol single point, with a search for lower electronic states, in our DFT code, 4 runs (154 to 155 atoms): 35 to 40 s each on one H100.", "PBEsol single point, with a search for lower electronic states, in our DFT code (154 atoms): 605 s on 16 vCPUs (Intel Xeon).", "RPBE single point, with a search for lower electronic states, in our DFT code, 4 runs (154 to 155 atoms): 26 to 41 s each on one H100.", "RPBE single point, with a search for lower electronic states, in our DFT code (154 atoms): 1,498 s on 16 vCPUs (Intel Xeon).", "r²SCAN relaxation in our DFT code (154 atoms): 15 s on one H200.", "r²SCAN relaxation in our DFT code, 4 runs (154 to 155 atoms): 16 to 27 s each on one H100."]}